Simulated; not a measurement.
{"formula": "MgRhPt", "space_group": "Imma", "property": "electric field gradients and quadrupole couplings", "method": {"name": "r²SCAN", "program": "dft", "known_error": "These runs use's own PAW data, which differ from the ground state's."}, "notes": ["The gradients are for atoms at rest. Vzz is the tensor's principal value of largest size. A coupling is the size of eQVzz/h, for the isotope's tabulated quadrupole moment Q (Stone, IAEA, INDC(NDS)-0833, 2021).", "Spin–orbit coupling is left out, which can move the gradients at and beside Pt. In our tests it moved some heavy elements' by next to nothing, and Bi's in Bi₂Se₃ by over half.", "We haven't compared a gradient at Pt with measurement, so the known error doesn't cover it."], "caution": "Some of these results are doubtful; see the notes after them.", "values": {"sites": {"Mg": {"Vzz_1e21_V_per_m2": -0.14, "asymmetry": 0.09, "isotope": "25Mg", "quadrupole_coupling_size_MHz": 0.671, "highest_NQR_line_MHz": 0.201}, "Pt": {"Vzz_1e21_V_per_m2": -18.6, "asymmetry": 0.12, "Vzz_axis": "at 38° to its shortest bond (to Rh)"}, "Rh": {"Vzz_1e21_V_per_m2": -3.56, "asymmetry": 0.75}}}, "structure": {"cell": {"a": 5.22, "b": 5.136, "c": 7.367}, "sites": [["Mg", "4e", 0, 0.25, 0.6296], ["Pt", "4c", 0.25, 0.25, 0.25], ["Rh", "4a", 0, 0, 0]], "relaxed_in": "r²SCAN", "starting_structure": "a guess, made by putting other elements into a structure that a learned potential had relaxed, and scaling its cell"}, "ground_state": {"method": "r²SCAN", "program": "dft", "energy_above_hull_meV_per_atom": 155, "magnetic_order": "none"}, "notes_on_the_results": {"notes": ["Among the atoms of Pt, Vzz lies along 2 different directions.", "By Löwdin's projections in the DFT code, Pt's d orbitals hold 9.09 electrons, and dxy + dx²−y² − (dxz + dyz)/2 − dz² is +0.25, with z along the axis of Vzz. These counts move charge from anions to cations, so they compare only between sites with like neighbours, and to about 0.03 electron. A positive imbalance makes Vzz more positive, but uneven p orbitals, which aren't counted, often outweigh it.", "The gradient at Pt is what is left of large parts that cancel.", "At Mg and Rh, a coarser mesh of k-points may change the gradient by up to a quarter, or by 0.04 × 10²¹ V/m² where it is small."]}, "run_times": {"this_property": ["r²SCAN single point with electric field gradients (6 atoms, 16×16×16 k-mesh): 53 s on 4 vCPUs (Intel Xeon).", "r²SCAN single point with electric field gradients on a coarser k-mesh as a check (6 atoms, 1,944 k-points): 23 s on 4 vCPUs (Intel Xeon).", "r²SCAN single point (6 atoms, 10×10×10 k-mesh): 21 s on 4 vCPUs (AMD EPYC).", "Together these used 6.5 vCPU-minutes."]}}